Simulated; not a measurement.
{"molecule": "SnFBr3", "what": "The cross section and rate for the ionisation of tribromofluorotin by electrons, with its polarisability, in the gas", "formula": "Br3FSn", "about": "Each species is calculated as one molecule in vacuum, in its lowest form found. Molecules are chosen to fill series, and some have never been made.", "series": ["The ions of MFBr3, in the gas", "The ions of SnBr3X, in the gas", "The ions of SnFX3, in the gas", "The ions of SnF₄₋ₙBrₙ, in the gas", "The ions of SnFBrₙ, in the gas"], "method": {"structure": "The lowest form found of the neutral, a singlet, from starts that the learned potential OrbMol-v2 proposed. It was relaxed in ωB97X-D3(BJ), in PySCF.", "cross_section": "The binary-encounter-Bethe (BEB) model of Kim and Rudd (Phys. Rev. A 50, 3954), a formula with no fitted constant, on the binding and kinetic energies of Hartree–Fock orbitals from PySCF 2.15.1. Those are in def2-TZVP. The level with the largest share (61%) of the orbital that ωB97X-D3(BJ)'s ion lacks is moved to ωB97M-V's vertical ionisation energy, as is any that lies above that, and the others keep Hartree–Fock's energies, which are often too deep. The rates depend strongly on those levels, so they're rougher than the peak. It's the total over all the ions that a collision gives, but leaves out excitation followed by autoionisation. Orbitals of like energies are listed together. Atoms beyond Ne have that basis uncontracted, and SBKJC core potentials, after Huo and Kim (Chem. Phys. Lett. 319, 576). Ionisation from those cores is left out.", "on_G₀W₀'s_levels": "The same sum, on ωB97X-D3(BJ)'s orbitals in that basis, with their binding energies from PySCF's G₀W₀ (density-fitted, by analytic continuation), and with no level moved. Each estimates a band of the photoelectron spectrum, without spin–orbit coupling, though beyond about 20 eV a real band often breaks up into satellites. Levels that DFT puts deeper than 40 eV only keep DFT's energies, and are marked so. A level's make-up is Löwdin's, in the free atoms' orbitals.", "dipole_and_polarisability": "ωB97M-V without its VV10 term, in PySCF, with all electrons in x2c-TZVPPall and diffuse functions. The polarisability is the electronic part alone, from the dipole in small static fields."}, "checks_against_measurements": ["On 13 measured peak cross sections of main-group molecules (etchants, CO2 and halides of Si, Ga, Ge and Sn), BEB on Hartree–Fock's levels is off by a mean of 1.54 Å² (20.6%), and it misses the limits that were set beforehand (20% in values, 50% in their differences, and 85% of those with the right sign). Its mean signed error is -9.8%, and its largest is 3.71 Å². Its differences between related molecules are 38% off, and 10 of the 11 that are clearly not zero have the right sign. On those 13, BEB on G₀W₀'s levels is off by 22.7%, and misses the limits too. On 7 more (alcohols, oxides of nitrogen and C2H2), which are too few to judge, the two are off by 12.5% and 20.6%, or 16.1% and 19.5% with a rough value for SiMe4.", "The rates, and the cross sections away from the peak, aren't checked.", "On 240 measured photoelectron bands up to 20 eV, of 50 small closed-shell molecules with no metal (matched in order), G₀W₀ is off by a mean of 0.24 eV (1.6%) and at most 1.0 eV, which passes the limit of 3% that was set beforehand. On 58 measured first bands of closed shells, many with heavy atoms, G₀W₀ is off by a mean of 0.15 eV (1.3%) and at most 0.5 eV, which passes the limit of 3% that was set beforehand. Radicals' aren't checked.", "On 16 measured polarisabilities (of hydrides, halides, three metallocenes and OsO4), ωB97M-V is off by a mean of 0.31 Å³ (3.6%), which passes the limit of 6% that was set beforehand, as do its trends. It had no case like this one, so this counts as unchecked."], "vertical_ionisation_energy_eV": {"ωB97M-V": 11.28, "PBE0-D3(BJ)": 10.79, "r²SCAN-D4": 10.54, "B2GP-PLYP-D3(BJ)": 11.28, "CCSD(T)": 11.3}, "Hartree–Fock_orbitals_[binding_eV,kinetic_eV,electrons]": [[12.0, 18.8, 2, "moved to the ionisation energy"], [12.2, 18.5, 4], [12.5, 18.3, 6], [13.9, 19.6, 4], [16.2, 38.4, 2], [17.3, 78.4, 4], [19.4, 47.8, 2], [28.7, 13.3, 4], [29.3, 12.2, 2], [42.0, 104.0, 2], [714.9, 1013.5, 2]], "BEB_cross_section_Å²": {"12 eV": 0.0919, "15 eV": 1.99, "20 eV": 5.68, "30 eV": 10.4, "50 eV": 14.0, "70 eV": 14.6, "100 eV": 13.9, "200 eV": 10.8, "500 eV": 6.2, "1000 eV": 3.73}, "its_peak": {"eV": 68, "Å²": 14.6}, "BEB_rate_coefficient_for_Maxwellian_electrons_m³_per_s": {"kT = 2 eV": {"value": 2.5e-16, "with_the_methods'_highest_and_lowest_ionisation_energies": [2.5e-16, 2.9e-16]}, "kT = 3 eV": {"value": 2.6e-15, "with_the_methods'_highest_and_lowest_ionisation_energies": [2.5e-15, 2.8e-15]}, "kT = 5 eV": {"value": 1.9e-14, "with_the_methods'_highest_and_lowest_ionisation_energies": [1.9e-14, 2e-14]}, "kT = 10 eV": {"value": 1e-13, "with_the_methods'_highest_and_lowest_ionisation_energies": [1e-13, 1.1e-13]}}, "on_G₀W₀'s_levels": {"G₀W₀_levels_[binding_eV,kinetic_eV,electrons,make-up]": [[11.5, 18.9, 6, "99% Br 4p"], [11.8, 18.4, 4, "99% Br 4p"], [12.0, 21.5, 2, "88% Br 4p"], [13.2, 32.9, 4, "66% Br 4p, 23% F 2p"], [14.9, 53.3, 2, "55% F 2p, 29% Br 4p"], [15.0, 64.9, 4, "74% F 2p"], [17.7, 32.1, 2, "29% Sn 5s, 29% Br 4p"], [24.7, 13.5, 4, "88% Br 4s"], [25.3, 12.5, 2, "83% Br 4s"], [35.8, 104.3, 2, "90% F 2s"], [673.3, 1012.9, 2, "100% F 1s", "DFT's"]], "BEB_cross_section_Å²": {"12 eV": 0.215, "15 eV": 2.58, "20 eV": 6.64, "30 eV": 11.8, "50 eV": 15.6, "70 eV": 16.1, "100 eV": 15.3, "200 eV": 11.8, "500 eV": 6.77, "1000 eV": 4.06}, "its_peak": {"eV": 67, "Å²": 16.1}, "BEB_rate_coefficient_for_Maxwellian_electrons_m³_per_s": {"kT = 2 eV": 3.3e-16, "kT = 3 eV": 3.2e-15, "kT = 5 eV": 2.3e-14, "kT = 10 eV": 1.2e-13}, "agreement": "Its first level, at 11.41 eV, is within 1% of ωB97M-V's vertical ionisation energy without its spin–orbit shift. Its peak is 10% above that on Hartree–Fock's levels, and its rate at kT = 3 eV is 25% above theirs."}, "in_ωB97M-V": {"dipole_moment_D": 1.5, "mean_polarisability_Å³": 15.2}, "atoms_in_ωB97X-D3(BJ)_Å": "Sn 0.000 0.000 0.000; F 1.401 -0.990 -0.813; Br 0.781 2.271 0.226; Br -0.430 -1.017 2.145; Br -1.908 -0.154 -1.468", "run_times": ["ωB97X-D3(BJ) relaxations of a neutral species, with its vibrations, and its single points in four functionals and with spin–orbit coupling, and its ions at that structure, its Hartree–Fock orbitals and its dipole in small fields, in PySCF (5 atoms): 597 s on 8 vCPUs (AMD EPYC).", "ωB97X-D3(BJ) single points of a neutral and its cation, with the neutral's Hartree–Fock orbitals and G0W0 levels, in PySCF (5 atoms): 165 s on 4 vCPUs (Intel Xeon)."]}